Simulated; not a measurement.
{"formula": "Sc3Bi", "space_group": "I4/mmm", "property": "a calculation that gave no result", "of": {"calculation": "magnetocrystalline anisotropy", "settings": {"functional": "r2SCAN", "self-consistent": false}}, "method": {"name": "magnetocrystalline anisotropy, for the crystal as relaxed in r²SCAN", "program": "dft"}, "notes": ["The remaining notes are on the crystal's structure and ground state.", "r²SCAN can give a metal moments that are too large, or that the real one lacks, and can choose the wrong order."], "structure": {"cell": {"a": 4.377, "c": 10.01}, "sites": [["Sc", "2a", 0, 0, 0], ["Sc", "4d", 0, 0.5, 0.25], ["Bi", "2b", 0, 0, 0.5]], "relaxed_in": "r²SCAN", "starting_structure": "a calculated one from the Alexandria database"}, "ground_state": {"method": "r²SCAN", "program": "dft", "energy_above_hull_meV_per_atom": 85, "magnetic_order": "ferromagnetic"}, "notes_on_the_results": {"notes": ["The anisotropy is not settled, since the spins' response to spin–orbit coupling could not be solved."]}, "run_times": {"this_calculation": ["r²SCAN single point with force-theorem magnetic anisotropy, stopped by an error (4 atoms, 432 k-points, spin-polarised): 8 s on 16 vCPUs (AMD EPYC)."]}}